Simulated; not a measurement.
{"guest": "W", "face": "MnP-type RhSi(011)", "about": "W in place of Rh, from the face inwards. That bears on whether it gathers at the face of a growing film of RhSi, or is buried in it. The face was cut from the crystal with a = 5.57, b = 3.11, c = 6.39 Å, with Si outermost.", "method": "Plane-wave PAW DFT in VASP 6.6.1, with its usual datasets at 450 eV. rev-vdW-DF2 made the structures, from the proposals of the learned potential PET-MAD. RPBE, BEEF-vdW and r²SCAN+rVV10 are single points on those, with all lengths scaled to each one's own lattice. The face is an ideal one, in a small cell with no other defect, and energies are electronic unless they say otherwise. The slab is Rh32Si32, 9.8 Å thick with its lowest 20 atoms held, in a cell of 0.79 nm² by 23.6 Å. Its k-mesh is 3×3 for structures and 4×4 shifted for energies, which are extrapolated from a Gaussian smearing of 0.2 eV, and have a dipole correction. The slab's runs have no spin, and each state was tested for a magnet from one start in rev-vdW-DF2. Against rev-vdW-DF2's, lengths are +0.8% in RPBE, +0.5% in BEEF-vdW, -0.5% in r²SCAN+rVV10. The guest is counted from solid W, and the atom that it replaces from solid Rh, which needn't be in equilibrium with this compound.", "search": "One Rh atom was replaced in each of 3 of its planes. At each site, PET-MAD relaxed 32 starts up to 1.5 Å off the site, and DFT the lowest one or two that stayed within 2.4 Å of it and left the other atoms on theirs. Any structure in which whole planes of the film had slid was set aside, even if lower, since these values are for the unfaulted film. The guest may be lower between the atoms, on top of the face, or where a neighbour has filled the site, none of which is sought here, and nor is any barrier.", "known_errors": ["Our check against measurements, mostly quoted ones, had only lone atoms in pure metals, with no halogen and only two on a lattice site. It added the interstitials' zero-point energies. For the deepest H's energy against the enthalpy of solution in the bulk, in 14 cases (H), rev-vdW-DF2 was off by a mean 0.11 eV (24% of their mean size), and by 21% in the changes between them, which met our mark. The first figure is 42% in RPBE, 52% in BEEF-vdW and 23% in r²SCAN+rVV10. For the face's state against the deepest, beside the enthalpy of segregation, in 15 cases (C, S, Si and H), rev-vdW-DF2 was off by a mean 0.29 eV (23% of their mean size), and by 56% in the changes between them, which missed our mark. The first figure is 25% in RPBE, 25% in BEEF-vdW and 30% in r²SCAN+rVV10. Those on a lattice site were off by 0.70 eV (50%) and 0.75 eV (79%), against measurements that we had marked beforehand as weak.", "In random samples, the differences between a case's states and tops moved by a mean 0.01 eV (1% of their mean size) and at most 0.10 eV, in 174 cases, with two more k-points each way in rev-vdW-DF2. Lone atoms' formation energies then moved by a mean 0.01 eV (1% of their mean size) and at most 0.14 eV, in 171 cases. The Bader charges' grid wasn't tested.", "Our DFT code, a second code with its own datasets, differed on the energies between states and tops by a mean 0.02 eV (1% of their mean size) and at most 0.14 eV, in 122 cases, and in r²SCAN+rVV10 by a mean 0.02 eV (1% of their mean size) and at most 0.15 eV, in 122 cases. It didn't repeat the formation energies.", "On lattice sites, a larger slab moved those differences in rev-vdW-DF2 by a mean 0.11 eV (13% of their mean size) and at most 0.53 eV, in 18 cases, and the formation energies by a mean 0.09 eV (5% of their mean size) and at most 0.59 eV, in 20 cases.", "Between the atoms, a larger slab moved those differences in rev-vdW-DF2 by a mean 0.08 eV (4% of their mean size) and at most 0.37 eV, in 9 cases, and the formation energies by a mean 0.05 eV (4% of their mean size) and at most 0.20 eV, in 9 cases.", "With three times the starts, on the same potential, 1 of 119 states and 1 of 15 tops were new or over 0.05 eV lower."], "sites": [{"site_under_the_outermost_atoms_Å": 0.5, "the_guest_lies": "in the site", "formation_energy_eV": {"rev-vdW-DF2": 2.83, "RPBE": 2.87, "BEEF-vdW": 2.85, "r²SCAN+rVV10": 3.01, "range": "0.18 eV, 6% of their mean size", "signs": "agree"}, "energy_over_that_at_3.3_Å_eV": {"rev-vdW-DF2": 0.42, "RPBE": 0.48, "BEEF-vdW": 0.48, "r²SCAN+rVV10": 0.4, "range": "0.08 eV, 18% of their mean size", "signs": "agree"}, "in_rev-vdW-DF2": {"move_off_the_site_Å": 0.26, "height_over_the_clean_face's_outermost_atoms_Å": -0.27, "nearest_neighbours_Å": {"Si": [2.42, 2.48, 2.5, 2.5, 2.54], "Rh": [2.8, 2.86]}, "bader_charge_e": 0.17, "largest_move_of_a_film_atom_Å": 0.13, "it_and_its_neighbours_Å": "W 0.00 0.00 -0.27; Si 0.97 -2.18 0.12; Si -2.40 -0.52 0.08; Si 2.17 -0.54 -1.39; Si -0.19 -1.19 -2.46; Si -0.23 2.24 -1.44; Rh 2.09 1.82 -0.72; Rh -1.30 -2.50 -0.76"}}, {"site_under_the_outermost_atoms_Å": 0.8, "the_guest_lies": "in the site", "formation_energy_eV": {"rev-vdW-DF2": 2.86, "RPBE": 2.88, "BEEF-vdW": 2.88, "r²SCAN+rVV10": 3.06, "range": "0.20 eV, 7% of their mean size", "signs": "agree"}, "energy_over_that_at_3.3_Å_eV": {"rev-vdW-DF2": 0.44, "RPBE": 0.48, "BEEF-vdW": 0.51, "r²SCAN+rVV10": 0.45, "range": "0.07 eV, 15% of their mean size", "signs": "agree"}, "in_rev-vdW-DF2": {"move_off_the_site_Å": 0.06, "height_over_the_clean_face's_outermost_atoms_Å": -0.78, "nearest_neighbours_Å": {"Si": [2.46, 2.46, 2.47, 2.53, 2.53], "Rh": [2.8, 2.83, 2.89, 3.0]}, "bader_charge_e": 0.3, "largest_move_of_a_film_atom_Å": 0.19, "it_and_its_neighbours_Å": "W 0.00 0.00 -0.78; Si -2.23 0.57 0.07; Si 2.34 0.44 -1.42; Si -1.02 2.18 -1.34; Si 0.13 -2.34 0.17; Si -1.13 -1.39 -2.58; Rh -2.11 -1.81 -0.46; Rh 1.28 2.51 -0.55; Rh 1.17 -0.85 -3.29; Rh 2.38 -1.81 -0.50"}}, {"site_under_the_outermost_atoms_Å": 3.3, "the_guest_lies": "in the site", "formation_energy_eV": {"rev-vdW-DF2": 2.41, "RPBE": 2.39, "BEEF-vdW": 2.37, "r²SCAN+rVV10": 2.61, "range": "0.24 eV, 10% of their mean size", "signs": "agree"}, "in_rev-vdW-DF2": {"move_off_the_site_Å": 0.17, "height_over_the_clean_face's_outermost_atoms_Å": -3.17, "nearest_neighbours_Å": {"Si": [2.5, 2.51, 2.53, 2.53, 2.53, 2.56], "Rh": [2.77, 2.82, 2.92, 2.97, 3.03]}, "bader_charge_e": 0.36, "largest_move_of_a_film_atom_Å": 0.15, "it_and_its_neighbours_Å": "W 0.00 0.00 -3.17; Si 2.38 -0.48 -2.58; Si 0.00 2.43 -2.53; Si 1.30 0.37 -5.30; Si -2.24 -0.42 -4.28; Si 1.09 -2.02 -4.24; Si -1.00 -1.43 -1.29; Rh -1.05 0.95 -0.79; Rh -1.24 -2.51 -3.54; Rh 2.21 1.88 -3.49; Rh -2.26 1.90 -3.50; Rh 1.22 -0.96 -0.56"}}], "run_times": ["rev-vdW-DF2 single points on a crystal at several volumes in VASP, 3 runs (1 to 8 atoms): 361 to 872 s each on 16 vCPUs (AMD EPYC).", "RPBE single points on a crystal at several volumes in VASP, 3 runs (1 to 8 atoms): 21 to 295 s each on 16 vCPUs (AMD EPYC, Intel Xeon).", "BEEF-vdW single points on a crystal at several volumes in VASP, 3 runs (1 to 8 atoms): 228 to 846 s each on 16 vCPUs (AMD EPYC, Intel Xeon).", "r²SCAN+rVV10 single points on a crystal at several volumes in VASP, 3 runs (1 to 8 atoms): 82 to 819 s each on 16 vCPUs (AMD EPYC).", "a search with the learned potential PET-MAD, 4 runs (64 atoms): 43 to 86 s each on 16 vCPUs (AMD EPYC).", "rev-vdW-DF2 relaxation of a slab in VASP, with the learned potential PET-MAD choosing the steps, 5 runs (64 atoms): 912 to 1,264 s each on 16 vCPUs (AMD EPYC, Intel Xeon).", "rev-vdW-DF2 single point on a slab in VASP, with Bader's charges by critic2, 4 runs (64 atoms): 424 to 755 s each on 16 vCPUs (AMD EPYC, Intel Xeon).", "RPBE, BEEF-vdW and r²SCAN+rVV10 single points on a slab in VASP, 4 runs (64 atoms): 1,946 to 7,028 s each on 16 vCPUs (AMD EPYC, Intel Xeon).", "rev-vdW-DF2 test for spin in VASP, 4 runs (64 atoms): 1,109 to 3,788 s each on 16 vCPUs (AMD EPYC, Intel Xeon)."]}